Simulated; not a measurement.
{"formula": "LaMoO4", "space_group": "I4_1/a", "property": "effective masses", "method": {"name": "r²SCAN+U without spin–orbit coupling or phonons, as the bare bands' conductivity masses, averaged over each edge's carriers at 300 K", "program": "The DFT code and BoltzTraP2 26.3.1"}, "notes": ["A carrier's mass is the harmonic mean over directions.", "The distance to the next band is the least at one k-point, among the states within 0.1 eV of the edge.", "A density-of-states mass is that of one band with both spins which would hold as many carriers.", "The moments are held in their order, which a real crystal may have lost at 300 K. Another order, even of nearly the same energy, can halve or double a heavy mass.", "These masses can depend strongly on the U, and with the same U two codes differed by a quarter in one of our tests. Real carriers in such a crystal may hop as small polarons, which are left out.", "Coordinates of k are in the reciprocal axes of the conventional cell.", "The remaining notes are on the crystal's structure and ground state.", "The gap in r²SCAN+U may be too narrow, but a U on Mo or W can also open a gap in a crystal that is really a metal.", "r²SCAN+U can choose the wrong magnetic order, or give one to a crystal that really has none.", "A U can give moments to a compound with one d electron that really has none, as it does the metal SrVO₃, and VO₂, whose ions really pair."], "caution": "Some of these results are doubtful; see the notes after them.", "structure": {"origin_choice": 2, "cell": {"a": 5.411, "c": 11.665}, "sites": [["La", "4a", 0, 0.25, 0.125], ["Mo", "4b", 0, 0.25, 0.625], ["O", "16f", 0.1552, 0.0019, 0.2963]], "relaxed_in": "r²SCAN+U (U = 2.7 eV on Mo)", "starting_structure": "a calculated one from the Alexandria database"}, "values": {"electron_mass_mₑ": 3.3, "electron_masses_by_direction_mₑ": {"in the ab plane": 3.1, "along c": 3.8}, "electron_density_of_states_mass_mₑ": 2.9, "effective_density_of_conduction_states_at_300_K_per_cm3": 1.2e+20, "conduction_bottom_at": "near k = (0, 0, 0.88)", "distance_to_the_next_conduction_band_of_its_spin_eV": 0.0, "distance_to_the_conduction_bottom_of_the_other_spin_eV": 0.45, "hole_mass_mₑ": 4.3, "hole_masses_by_direction_mₑ": {"in the ab plane": 4.5, "along c": 4.0}, "hole_density_of_states_mass_mₑ": 5.8, "effective_density_of_valence_states_at_300_K_per_cm3": 3.5e+20, "valence_top_at": "Γ", "distance_to_the_next_valence_band_of_its_spin_eV": 0.01, "distance_to_the_valence_top_of_the_other_spin_eV": 2.55}, "ground_state": {"method": "r²SCAN+U", "program": "dft", "energy_above_hull_meV_per_atom": 24, "magnetic_order": "ferromagnetic", "kind_of_order_is_decided_in_this_method": false}, "notes_on_the_results": {"notes": ["The remaining notes are on the crystal's structure and ground state.", "Another structure of this formula, one from Alexandria in space group C2/c, lies 14 meV per atom below the crystal.", "The magnetic order is undecided, since the lowest states are too close to rank with confidence.", "The gap depends on the order: in r²SCAN+U and on the same k-points, another state, with opposed spins and no net moment, has a gap that is 0.09 eV wider."], "on_the_method": {"known_error": "We have no test on magnets or on bands as narrow as its electrons' and holes', whose masses depend strongly on the functional and the U, and whose real carriers often hop as small polarons."}}, "run_times": {"this_property": ["r²SCAN+U single point with band energies, 6 runs (12 atoms, 256 k-points, spin-polarised): from 6 s (bands at 1 k-point) to 28 s (bands at 320 k-points) on 16 vCPUs (AMD EPYC), summing to 1.7 min.", "BoltzTraP2, band interpolation and Boltzmann transport (12 atoms, 6 bands, 591 irreducible k-points): 8 s on 4 vCPUs (Intel Xeon).", "Together these used 28 vCPU-minutes."]}}